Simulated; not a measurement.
{"formula": "Cs3IO5", "space_group": "Cmcm", "property": "point defect", "of": {"defect": "Ca on Cs's site", "site_is_one_of": [["Cs", "4c", 0, 0.2008, 0.25], ["Cs", "8e", 0.2711, 0, 0]]}, "method": {"name": "r²SCAN supercell at one k-point, searched from several starting structures in PBEsol, corrected for its size, and set against HSE06's band edges", "program": "VASP 6.6.1, with our DFT code for the band edges and the permittivity, and pydefect 0.10.1 for the correction"}, "notes": ["Charges from +1 to −1 were calculated, in a supercell of 54 atoms whose images lie 9.7 Å apart. There, at one mean-value k-point, away from Γ, VASP relaxed twelve defect structures with PBEsol, and then, with r²SCAN, the best at each charge that the defect held. A relaxation stops, often at its first step in the second functional, once it is predicted to gain under 4 meV more in the first or 8 meV in the second, and that gain is counted. One that runs out of steps may have up to 50 meV left. The size correction (after Kumagai and Oba) uses a static permittivity of 7.9 to 9.3 by axis.", "Only the nearest neighbours are listed, so longer bonds may be left out.", "The remaining notes are on the crystal's structure and ground state.", "The gap in r²SCAN is typically 20 to 30% too narrow, by our tests."], "caution": "Some of these results are doubtful; see the notes after them.", "values": {"stable_charges": null, "transition_levels": null, "formation_energy_with_fermi_level_at_valence_band_top_eV": null, "formation_energy_with_fermi_level_in_mid_gap_eV": null}, "structure": {"cell": {"a": 9.696, "b": 8.817, "c": 9.321}, "sites": [["Cs", "4c", 0, 0.2008, 0.25], ["Cs", "8e", 0.2711, 0, 0], ["I", "4c", 0, 0.7415, 0.25], ["O", "4c", 0, 0.5339, 0.25], ["O", "8f", 0, 0.1685, 0.5722], ["O", "8g", 0.1921, 0.7481, 0.25]], "relaxed_in": "r²SCAN", "starting_structure": "a calculated one from the Materials Cloud three-dimensional crystals database, as copied in the data set Massive Atomic Diversity"}, "ground_state": {"method": "r²SCAN", "program": "our DFT code", "energy_above_hull_meV_per_atom": 0, "magnetic_order": "none"}, "notes_on_the_results": {"notes": ["The band edges are HSE06's, by our DFT code, 4.0 eV apart. Aligned by the mean electrostatic potential, HSE06's valence-band top lies 0.86 eV below r²SCAN's, and its conduction-band bottom 0.34 eV above r²SCAN's, whose gap is 2.77 eV with the supercell's settings. These values leave out spin–orbit coupling, which hardly changes the ground state's gap. Unless it is said below, a deep level stays put while those edges move, so its depth changes by that edge's shift.", "The defect's levels aren't settled, since at a charge of −1 the whole cell rearranged. Started from the same rearrangement, the perfect supercell gains nothing that matters in PBEsol, so the rearrangement is the defect's own, and reaches too far for this cell.", "The study goes on without counting those runs of the defect, so none of the numbers below is settled. As the Fermi level rises through the gap, the defect's charge goes from +1 to 0, then −1. (+1/0) lies 2.76 eV above the valence-band top and 1.21 eV below the conduction-band bottom. (0/−1) lies 3.21 eV above the valence-band top and 0.77 eV below the conduction-band bottom. A missing state could only deepen the donor level.", "At a charge of +1, it has 6 O at 2.33 to 2.57 Å, where Cs had 10 O at 3.09 to 3.73 Å (of which 4 O are now 3.78 to 4.27 Å away), and lies 0.6 Å off the site, and 4 O atoms have moved 0.9 to 1.2 Å towards the defect's site. At a charge of 0, with one unpaired electron and 95% of the atoms' spin on four O and one I, it has 6 O at 2.37 to 2.57 Å, where Cs had 10 O at 3.09 to 3.73 Å (of which 4 O are now 3.85 to 4.42 Å away), and lies 0.7 Å off the site, and 3 O atoms have moved 1.0 to 1.3 Å towards the defect's site. At a charge of −1, it has 5 O at 2.28 to 2.54 Å, where Cs had 10 O at 3.09 to 3.73 Å (of which 5 O are now 3.47 to 4.53 Å away), and lies 0.8 Å off the site, and 4 O atoms have moved 0.9 to 1.0 Å towards the defect's site.", "Formation energy, not settled: 1.48 eV with the Fermi level in mid-gap (−0.51 eV at the valence-band top and 1.49 eV at the conduction-band bottom), with chemical potentials, counted from the elements at 0 K, of −5.55 eV for Ca and −1.61 eV for Cs, in equilibrium with solid Cs₅IO₆ (structure by analogy), solid CaO from the Materials Project and solid CsI from the Materials Project. By these energies the crystal can't form from I₂ and O₂ at 1000 K and 1 bar (−1.06 eV for I and −1.10 eV for O), so the growth that needs the least of those gases is taken, whether or not it is the best. Where the energy is below zero, the defect would form until it had moved the Fermi level.", "At a charge of 0 the defect can capture a hole from the valence-band top, which frees 2.76 eV. Its luminescence isn't settled, since its levels aren't, so these numbers are only for information. The atoms then move, by 7.1 amu^½ Å in mass-weighted distance, and give 1.52 eV to phonons, so the emission peaks at 1.25 eV. Of that relaxation, 0.27 eV is the correction for the cell's size, mostly for the ions' polarisation beyond it. The motion and its forces are only those within the cell. By the forces that set off that motion, the phonons' mean energy is 48 meV, and so the Huang–Rhys factor is 32. That makes the band 0.63 eV wide at half its height in the cold, and 0.74 eV at 300 K. The two states' parabolas cross 0.26 eV up, which is the classical barrier to capture without light. Any error in HSE06's gap passes into these energies.", "At a charge of −1 at least one starting structure didn't settle, or rearranged the whole cell, and is left out. It didn't settle on every site, so a lower one may have been missed.", "These further numbers aren't settled. Another state at a charge of −1 isn't counted, since the whole cell rearranged. If it is counted, then by r²SCAN's own states, at +1, 0 and −1, (0/−1) lies 0.93 eV below the conduction-band bottom."], "on_the_method": {"known_error": "Twenty donors' levels were 0.15 eV from measured ones on average, but the seven deeper than 0.1 eV were 0.4 off and the worst 1.4; formation energies were 0.5 eV off for Schottky and Frenkel pairs, nearly all in halides, and a like calculation of neutral oxygen vacancies was 0.8 eV off."}}, "run_times": {"this_property": ["Our DFT code, r²SCAN single point (18 atoms, 32 k-points): 17 s on 4 vCPUs (AMD EPYC).", "Our DFT code, HSE06 single point (18 atoms, 32 k-points): 71 s on 16 vCPUs (AMD EPYC).", "Our DFT code, r²SCAN single point with band energies (18 atoms, 64 k-points, bands at 4 k-points): 28 s on 4 vCPUs (AMD EPYC).", "Our DFT code, r²SCAN DFPT Γ-point phonons, permittivity and Born charges with their ground state (18 atoms, 36 k-points, further k-points of its own for the field's response): 55 s on 16 vCPUs (Intel Xeon).", "pydefect, finite-size charge corrections, 14 runs: 2 to 3 s each on 4 vCPUs, summing to 30 s.", "Its runs, timed or not, include those on the perfect crystal, and any on an element, but not those behind its hull of competing phases."]}}